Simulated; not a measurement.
{"formula": "Sn2TaNbSe4", "space_group": "P-6m2", "property": "Bader charges", "method": {"name": "r²SCAN, with Bader's analysis of the density", "program": "our DFT code", "known_error": "In our tests on over 100 crystals, our DFT code's and VASP's mean charges of an element differed by 0.01 e in the median, and by about 0.3 e at most, in perchlorates, where our DFT code's match a calculation with all the electrons."}, "notes": ["A Bader charge is not an oxidation state: in a salt it's usually smaller, and in an alloy it also counts how the atoms share the space.", "Our own script averages the atoms' charges, and gives any maximum of the density on a bond between two like atoms of a non-metal or metalloid to those atoms.", "Electrons between the atoms, as in an electride, count as an atom's unless the density has a maximum there.", "The values leave out spin–orbit coupling."], "structure": {"cell": {"a": 3.448, "c": 18.4}, "sites": [["Sn", "2g", 0, 0, 0.2515], ["Ta", "1c", "1/3", "2/3", 0], ["Nb", "1f", "2/3", "1/3", 0.5], ["Se", "2g", 0, 0, 0.0899], ["Se", "2g", 0, 0, 0.4098]], "relaxed_in": "r²SCAN", "starting_structure": "a calculated one from the Open Quantum Materials Database"}, "values": {"mean_charges_e": {"Sn": 0.35, "Ta": 1.5, "Nb": 1.38, "Se": -0.9}, "mean_basin_volumes_Å3": {"Sn": 30.1, "Ta": 14.3, "Nb": 14.2, "Se": 25.2}}, "ground_state": {"method": "r²SCAN", "program": "our DFT code", "energy_above_hull_meV_per_atom": 26, "magnetic_order": "none"}, "run_times": {"this_property": ["Our DFT code, r²SCAN single point with Bader charges (8 atoms, 588 k-points): 29 s on 4 vCPUs (AMD EPYC)."]}}